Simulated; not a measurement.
{"material": "amorphous Zr₀.₈Hf₀.₂O₂ on Ga₂AsSb", "family": "amorphous insulators on silicon, germanium and other cubic channels", "design": {"channel": "Ga2AsSb", "host": "Zr", "guest": "Hf", "share": 0.2, "nitrogen": 0}, "what": "one cell of amorphous Zr₀.₈Hf₀.₂O₂", "formula": "Hf7Zr28O70", "method": "Quenched from the melt with the learned potential PET-MAD, which also gave the vibrations, and relaxed with its cell in r²SCAN (our DFT code). The gap with vibrations is from one snapshot, so its difference from the gap at rest is noisy. A gap is at Γ. It passes over one filled level for every 20 anions, and up to as many empty ones that are spread over fewer than ten atoms. The optical permittivity is from r²SCAN in VASP.", "check_against_measurements": {"summary": "This method failed its check, against internal photoemission from one group on 12 channels and photoemission from seven groups on silicon. Between channels, a change in the insulator's conduction edge over the channel's valence edge was 0.68 eV off (root mean square), where 0.5 was allowed and predicting no change gives 0.70. A change of insulator was 0.69 eV off for electrons, against 0.64, and 0.87 for holes, against 0.92. Without silica, both were about twice as far off as predicting no change. Against internal photoemission, the conduction edges of insulators other than silica lay 0.5 eV too low on silicon, on average, and 0.5 eV too high on germanium. Barriers for holes were 0.7 eV too high on average, and Al₂O₃'s and HfO₂'s on silicon 0.9 to 2.3 eV too high. Nine of the alloy channels weren't compared, SiGe among them. The channel's gap, which the barrier for electrons subtracts, is unchecked, as are the density, the permittivity and the bonds.", "properties": {}}, "caveats": ["By our own rule, a cell is partly crystallised if its cations' strongest Bragg peak is over half a perfect crystal's. Glassy ones have 0.15 to 0.4 of it, and some lie between.", "The hybrid's gaps of these glasses can miss those of real films by about 2 eV either way. Silica's is 9.9 eV against a measured 8.9 (Afanas'ev and Stesmans, 2000)."], "quench_ps": 14.1, "partly_crystallised": false, "density_g_cm3": 6.106, "optical_permittivity_zz": 4.471, "gap_ev": {"r2scan": 4.142, "hse06": 5.205, "dielectric_dependent_pbe0": 5.722, "dielectric_dependent_pbe0_with_vibrations": 5.58}, "cations": {"Hf": {"anions_around": 6.571, "median_bond_angstrom": 2.121}, "Zr": {"anions_around": 6.821, "median_bond_angstrom": 2.139}}, "largest_force_left_ev_angstrom": 0.039, "structure_from_learned_potential": {"lattice_angstrom": [[11.143, 0.0, 0.0], [0.0, 11.143, 0.0], [0.0, 0.0, 11.143]], "sites_fractional": [["O", 0.8216, 0.1848, 0.6283], ["Hf", 0.8849, 0.1241, 0.4754], ["Zr", 0.4344, 0.5747, 0.9788], ["O", 0.3033, 0.104, 0.5174], ["Zr", 0.3134, 0.7638, 0.5203], ["Zr", 0.9731, 0.1701, 0.7454], ["O", 0.1836, 0.9939, 0.9607], ["O", 0.7389, 0.5855, 0.2344], ["O", 0.4479, 0.0089, 0.3214], ["O", 0.1803, 0.6606, 0.3637], ["O", 0.447, 0.4104, 0.4806], ["O", 0.4435, 0.6699, 0.6624], ["O", 0.3179, 0.3196, 0.6568], ["Zr", 0.5426, 0.8481, 0.0284], ["O", 0.6707, 0.2657, 0.0889], ["Zr", 0.5314, 0.8128, 0.7266], ["Hf", 0.1456, 0.5828, 0.8679], ["Zr", 0.0803, 0.3668, 0.2873], ["Hf", 0.3561, 0.0532, 0.9545], ["Zr", 0.596, 0.6931, 0.301], ["O", 0.8348, 0.7261, 0.0407], ["O", 0.0753, 0.1968, 0.912], ["O", 0.7155, 0.3582, 0.2965], ["O", 0.8694, 0.2972, 0.83], ["O", 0.0974, 0.5497, 0.699], ["Zr", 0.6267, 0.4361, 0.1435], ["Zr", 0.3292, 0.2884, 0.1542], ["O", 0.1602, 0.9308, 0.1942], ["O", 0.1381, 0.4055, 0.4621], ["Zr", 0.7869, 0.8006, 0.5216], ["O", 0.5269, 0.0433, 0.0357], ["O", 0.4725, 0.9568, 0.8236], ["O", 0.4201, 0.9005, 0.5988], ["O", 0.1482, 0.4169, 0.9396], ["O", 0.7569, 0.4947, 0.7672], ["Zr", 0.9097, 0.8571, 0.877], ["O", 0.0421, 0.1318, 0.5598], ["Zr", 0.0927, 0.5827, 0.5116], ["Zr", 0.3617, 0.5246, 0.3625], ["O", 0.1208, 0.2633, 0.1352], ["O", 0.0752, 0.7593, 0.888], ["O", 0.365, 0.875, 0.0319], ["O", 0.1895, 0.2079, 0.349], ["Zr", 0.6772, 0.1181, 0.977], ["Zr", 0.0772, 0.0935, 0.0822], ["O", 0.532, 0.5159, 0.2893], ["O", 0.6873, 0.8489, 0.6583], ["O", 0.7093, 0.1385, 0.3828], ["O", 0.4673, 0.2667, 0.2712], ["Zr", 0.2448, 0.2998, 0.8285], ["O", 0.706, 0.6369, 0.4575], ["O", 0.5425, 0.1726, 0.5611], ["O", 0.9812, 0.926, 0.0348], ["O", 0.271, 0.6663, 0.9769], ["O", 0.9299, 0.6931, 0.5625], ["Zr", 0.9109, 0.5691, 0.7057], ["O", 0.9645, 0.5362, 0.3447], ["Zr", 0.9144, 0.6074, 0.1675], ["Zr", 0.9772, 0.3565, 0.9803], ["O", 0.9609, 0.5371, 0.8925], ["O", 0.2911, 0.1044, 0.1442], ["O", 0.5478, 0.4005, 0.7246], ["Zr", 0.7565, 0.5937, 0.9242], ["O", 0.2537, 0.433, 0.2476], ["O", 0.8991, 0.2006, 0.0599], ["O", 0.4344, 0.436, 0.0876], ["O", 0.6402, 0.1829, 0.8211], ["O", 0.3478, 0.2416, 0.9736], ["O", 0.1049, 0.2894, 0.7061], ["O", 0.5026, 0.6857, 0.1161], ["Hf", 0.1797, 0.8225, 0.0294], ["Zr", 0.7063, 0.3188, 0.7142], ["Zr", 0.8404, 0.9075, 0.1482], ["O", 0.6054, 0.5077, 0.9689], ["O", 0.8317, 0.7154, 0.7952], ["O", 0.6954, 0.3723, 0.5277], ["O", 0.9417, 0.049, 0.229], ["O", 0.8672, 0.9503, 0.4691], ["O", 0.4259, 0.7003, 0.376], ["O", 0.9297, 0.2644, 0.3512], ["O", 0.5686, 0.7253, 0.8918], ["O", 0.7475, 0.9391, 0.9674], ["O", 0.0825, 0.7121, 0.1452], ["Zr", 0.2748, 0.0441, 0.3251], ["Hf", 0.4117, 0.481, 0.6559], ["Hf", 0.57, 0.2866, 0.4253], ["Zr", 0.1875, 0.2467, 0.541], ["O", 0.6393, 0.848, 0.4121], ["O", 0.2915, 0.5661, 0.5299], ["O", 0.9037, 0.7855, 0.277], ["O", 0.8093, 0.473, 0.0543], ["O", 0.308, 0.1222, 0.7849], ["O", 0.0105, 0.4553, 0.1398], ["Zr", 0.0899, 0.8047, 0.3055], ["Hf", 0.6168, 0.9929, 0.3156], ["O", 0.2207, 0.8941, 0.4101], ["O", 0.9128, 0.4631, 0.5612], ["Zr", 0.808, 0.2083, 0.2171], ["O", 0.6451, 0.8484, 0.1889], ["Zr", 0.7965, 0.485, 0.4203], ["Zr", 0.4209, 0.0772, 0.6492], ["O", 0.7216, 0.0524, 0.1722], ["O", 0.3266, 0.4939, 0.8247], ["O", 0.1581, 0.7436, 0.5867], ["O", 0.9418, 0.9952, 0.7789]]}, "structure_after_r2scan": {"lattice_angstrom": [[10.966, 0.281, -0.234], [0.281, 10.917, -0.321], [-0.234, -0.321, 11.206]], "sites_fractional": [["O", 0.8349, 0.1815, 0.6008], ["Hf", 0.9079, 0.1187, 0.4455], ["Zr", 0.408, 0.5507, 0.0016], ["O", 0.3404, 0.117, 0.5081], ["Zr", 0.3186, 0.7861, 0.544], ["Zr", 0.9825, 0.1661, 0.7275], ["O", 0.1659, 0.9903, 0.9689], ["O", 0.7253, 0.5912, 0.2336], ["O", 0.4392, 0.9314, 0.2847], ["O", 0.145, 0.6843, 0.3744], ["O", 0.4328, 0.3978, 0.4822], ["O", 0.466, 0.6783, 0.6663], ["O", 0.3392, 0.3004, 0.6729], ["Zr", 0.5271, 0.831, 0.0282], ["O", 0.6664, 0.2595, 0.0728], ["Zr", 0.566, 0.8185, 0.7341], ["Hf", 0.1376, 0.5778, 0.873], ["Zr", 0.0802, 0.3755, 0.2885], ["Hf", 0.341, 0.0358, 0.9605], ["Zr", 0.5808, 0.719, 0.3053], ["O", 0.8232, 0.7209, 0.0409], ["O", 0.0839, 0.203, 0.8934], ["O", 0.7133, 0.3556, 0.2893], ["O", 0.8582, 0.2722, 0.8233], ["O", 0.0946, 0.5588, 0.6997], ["Zr", 0.6314, 0.4436, 0.1403], ["Zr", 0.3277, 0.2718, 0.1629], ["O", 0.1595, 0.9353, 0.2096], ["O", 0.1442, 0.4183, 0.4643], ["Zr", 0.7943, 0.8238, 0.4993], ["O", 0.5124, 0.0303, 0.0729], ["O", 0.5018, 0.9519, 0.8672], ["O", 0.4376, 0.9203, 0.6306], ["O", 0.1641, 0.4137, 0.946], ["O", 0.7588, 0.4832, 0.7612], ["Zr", 0.9041, 0.8692, 0.8583], ["O", 0.0639, 0.1367, 0.5389], ["Zr", 0.091, 0.6043, 0.5208], ["Zr", 0.3657, 0.5315, 0.372], ["O", 0.1331, 0.2684, 0.1283], ["O", 0.0656, 0.7556, 0.8923], ["O", 0.3458, 0.8523, 0.0127], ["O", 0.1975, 0.21, 0.341], ["Zr", 0.6374, 0.0979, 0.9604], ["Zr", 0.0799, 0.0884, 0.1059], ["O", 0.5353, 0.5136, 0.3077], ["O", 0.7047, 0.8722, 0.6465], ["O", 0.7169, 0.1354, 0.3633], ["O", 0.4732, 0.1904, 0.2854], ["Zr", 0.2433, 0.2829, 0.831], ["O", 0.6983, 0.6634, 0.4538], ["O", 0.5761, 0.1896, 0.5681], ["O", 0.9692, 0.9346, 0.0295], ["O", 0.2422, 0.6459, 0.0194], ["O", 0.926, 0.7022, 0.5686], ["Zr", 0.9033, 0.568, 0.7018], ["O", 0.95, 0.5284, 0.3412], ["Zr", 0.9054, 0.6089, 0.1756], ["Zr", 0.9879, 0.3535, 0.9812], ["O", 0.961, 0.5229, 0.8856], ["O", 0.286, 0.0904, 0.144], ["O", 0.5524, 0.4082, 0.7223], ["Zr", 0.7433, 0.5867, 0.9173], ["O", 0.2612, 0.4304, 0.2563], ["O", 0.9221, 0.2071, 0.0717], ["O", 0.4392, 0.4146, 0.1065], ["O", 0.6006, 0.1684, 0.7984], ["O", 0.3512, 0.227, 0.9834], ["O", 0.1113, 0.296, 0.6959], ["O", 0.4895, 0.6753, 0.1237], ["Hf", 0.1582, 0.8186, 0.0441], ["Zr", 0.703, 0.2999, 0.7013], ["Zr", 0.8393, 0.886, 0.1432], ["O", 0.5889, 0.5067, 0.9697], ["O", 0.8156, 0.7136, 0.7967], ["O", 0.6937, 0.3872, 0.524], ["O", 0.9435, 0.0365, 0.248], ["O", 0.9324, 0.9371, 0.4616], ["O", 0.419, 0.7121, 0.3911], ["O", 0.939, 0.2647, 0.3355], ["O", 0.5899, 0.7214, 0.8922], ["O", 0.7459, 0.9483, 0.9306], ["O", 0.0398, 0.7464, 0.1599], ["Zr", 0.2949, 0.0346, 0.3302], ["Hf", 0.4109, 0.4909, 0.6636], ["Hf", 0.579, 0.2854, 0.4251], ["Zr", 0.2018, 0.255, 0.5339], ["O", 0.6506, 0.889, 0.3901], ["O", 0.2955, 0.585, 0.5357], ["O", 0.8727, 0.7848, 0.2934], ["O", 0.8089, 0.4697, 0.0523], ["O", 0.3118, 0.1017, 0.7894], ["O", 0.0257, 0.4692, 0.1359], ["Zr", 0.0636, 0.8437, 0.333], ["Hf", 0.5913, 0.0177, 0.2663], ["O", 0.2208, 0.9116, 0.429], ["O", 0.9089, 0.4685, 0.5513], ["Zr", 0.8054, 0.2047, 0.2031], ["O", 0.6461, 0.8442, 0.1729], ["Zr", 0.7829, 0.4958, 0.4155], ["Zr", 0.4464, 0.1103, 0.6623], ["O", 0.7284, 0.0465, 0.1437], ["O", 0.3262, 0.5115, 0.8266], ["O", 0.1667, 0.765, 0.6104], ["O", 0.956, 0.9907, 0.7572]]}, "run_times": ["r²SCAN and HSE06 on the channel's crystal in our DFT code (8 atoms): 91 s on 16 vCPUs (AMD EPYC).", "melt, quench and vibrations of the glass with PET-MAD, 6 runs (105 atoms): 776 to 2,480 s each on 4 vCPUs (AMD EPYC, Intel Xeon).", "r²SCAN relaxation of the glass in our DFT code, 6 runs (105 atoms): 126 to 591 s each on 16 vCPUs (AMD EPYC, Intel Xeon).", "levels of the glass in our DFT code, once with HSE06 and twice with dielectric-dependent PBE0, 6 runs (105 atoms): 230 to 538 s each on 16 vCPUs (AMD EPYC, Intel Xeon).", "melt and quench of the insulator on the channel with PET-MAD, 10 runs (235 atoms): 645 to 1,316 s each on 16 vCPUs (AMD EPYC, Intel Xeon).", "r²SCAN relaxation of the stack in our DFT code, 10 runs (235 atoms): 306 to 740 s each on 16 vCPUs (AMD EPYC, Intel Xeon)."]}